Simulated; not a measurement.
{"formula": "Rb3Ce3ZrSe8", "space_group": "R-3m", "property": "effective masses", "method": {"name": "r²SCAN+rVV10 without spin–orbit coupling or phonons, as the bare bands' conductivity masses, averaged over each edge's carriers at 300 K", "program": "The DFT code and BoltzTraP2 26.3.1", "known_error": "We have no test on magnets or on bands as narrow as its holes', whose masses depend strongly on the functional, and whose real carriers often hop as small polarons."}, "notes": ["A carrier's mass is the harmonic mean over directions.", "The distance to the next band is the least at one k-point, among the states within 0.1 eV of the edge.", "A density-of-states mass is that of one band with both spins which would hold as many carriers.", "The moments are held in their order, which a real crystal may have lost at 300 K. Another order, even of nearly the same energy, can halve or double a heavy mass.", "Values are capped at 50 mₑ. A heavier mass is only rough, and the interpolation's noise can make it far too light.", "Coordinates of k are in the reciprocal axes of the conventional cell.", "The remaining notes are on the crystal's structure and ground state.", "r²SCAN leaves the 4f electron of trivalent Ce at the Fermi level, which can make an insulator a metal. A partly filled 4f shell has several states in r²SCAN, and a calculation can end in one that is up to 0.1 eV per atom above the lowest.", "Beside the open 4f shell of trivalent Ce, Eu or Yb, the gap in r²SCAN+rVV10 usually opens at the 4f levels, and was 4 to 8 times too narrow in our tests on five oxides.", "r²SCAN+rVV10 can choose the wrong magnetic order, or give one to a crystal that really has none."], "caution": "Some of these results are doubtful; see the notes after them.", "values": {"electron_mass_mₑ": 1.0, "electron_masses_by_direction_mₑ": {"in the ab plane": 0.8, "along c": 2.1}, "electron_density_of_states_mass_mₑ": 0.63, "effective_density_of_conduction_states_at_300_K_per_cm3": 1.3e+19, "conduction_bottom_at": "Γ", "distance_to_the_next_conduction_band_of_its_spin_eV": 0.2, "distance_to_the_conduction_bottom_of_the_other_spin_eV": 0.08, "hole_mass_mₑ": "over 50", "hole_masses_by_direction_mₑ": {"in the ab plane": "over 50", "along c": "over 50"}, "hole_density_of_states_mass_mₑ": 23, "effective_density_of_valence_states_at_300_K_per_cm3": 2.7e+21, "valence_top_at": "zone-boundary point k = (0, 0.5, 1)", "distance_to_the_next_valence_band_of_its_spin_eV": 0.0, "distance_to_the_valence_top_of_the_other_spin_eV": 1.46}, "structure": {"cell": {"a": 8.526, "c": 24.064}, "sites": [["Rb", "9d", 0.5, 0, 0.5], ["Ce", "9e", 0.5, 0, 0], ["Zr", "3a", 0, 0, 0], ["Se", "6c", 0, 0, 0.2652], ["Se", "18h", 0.1538, 0.8462, 0.0636]], "relaxed_in": "r²SCAN+rVV10", "starting_structure": "a calculated one from the Alexandria database"}, "ground_state": {"method": "r²SCAN+rVV10", "program": "dft", "energy_above_hull_meV_per_atom": 19, "magnetic_order": "ferromagnetic", "kind_of_order_is_decided_in_this_method": false}, "notes_on_the_results": {"notes": ["The valence band comes within 0.02 eV of its top at Γ too.", "Holes, whose edge lies at the zone-boundary point k = (0, 0.5, 1): 110 mₑ in the ab plane and 6000 along c, with a harmonic mean of 170. Their band comes within 0.02 eV of that edge at Γ, where the gap counts as direct. Their density-of-states mass, that of one band with both spins which would hold as many carriers as all their valleys do, is 22.8 mₑ. At the edge's own wavevector, the next band of its spin lies 0.04 eV lower. Among the states within 0.1 eV of the edge, that vertical distance falls to zero. The other spin's edge lies about 1.46 eV lower.", "HSE06 puts the valence top at Γ, so the holes' masses may differ from these.", "The gap of these bands, 0.54 eV, is well under HSE06's, 2.42, so their edges may be other states than the real ones, or have other shapes.", "The conduction band may be cerium's 4f, which r²SCAN misplaces.", "The remaining notes are on the crystal's structure and ground state.", "The magnetic order is undecided, since the states that were compared may fill their orbitals differently."]}, "run_times": {"this_property": ["r²SCAN+rVV10 single point with band energies, 5 runs (15 atoms, 98 k-points, spin-polarised): from 6.3 min to 11 min (both of those: bands at 320 k-points) on 16 vCPUs, summing to 42 min.", "BoltzTraP2, band interpolation and Boltzmann transport (15 atoms, 12 bands, 99 irreducible k-points): 3 s on 4 vCPUs (AMD EPYC).", "Together these used 11 vCPU-hours."]}}